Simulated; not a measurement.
{"film": "amorphous Ga–Zn oxide (Ga:Zn = 1:1)", "defect": "an added H₂ molecule", "series": "H₂ molecules in amorphous Ga–Zn oxide (Ga:Zn = 1:1), from site to site", "method": "Plane-wave PAW DFT in our DFT code, at the one k-point (¼, ¼, ¼) and at the film's own fixed lattice. r²SCAN found the structures, with the middle of a smooth cutoff at 330 eV in the searches and then at 540 eV. HSE06, DD-PBE0 and HISS are single points at those structures, at 510 eV. DD-PBE0 has 1/ε∞ = 0.306 of exact exchange, by the film's calculated ε∞, and HISS is a double range-separated hybrid. An even number of electrons was relaxed without spin, and then tested for a lower magnetic state in r²SCAN, but in the hybrids only at saddles with a narrow gap. \"HSE06, relaxed\" is no single point, but has each structure converged again in HSE06. At each charge DFT relaxed starting structures about the site, and for a full shell that stayed there a learned potential proposed more. The lowest form at the site was taken, which needn't be the lowest in the cell. Where hops were searched, it then settled, step by step, into any lower minimum that it reaches with its electrons kept, either over less than 0.2 eV or, if that minimum is no hop away, by a way no higher than its lowest hop. Values are for the settled form unless they say otherwise. Only intact H₂ was searched, and a split pair may lie lower. Its turning is treated as a harmonic vibration, which is crude in a wide void. A formation energy has the Fermi level at the conduction edge, counts O from ½O₂ and H from ½H₂ at rest, and has Kumagai and Oba's correction for a charge's images. A level (q/q′) is the Fermi level at which those charges tie. Levels are counted from the same method's conduction edge in the perfect cell, with its atoms at rest, so a negative one is in the gap and a positive one in the band. That edge is at Γ, from a 2×2×2 mesh. Electrons that spread over more than a quarter of the atoms are the band's, and give no value. Atoms' shares and charges, lengths and harmonic wavenumbers are r²SCAN's. A free energy adds the ideal gas and three modes for each atom that comes or goes, and no other change in the film's vibrations or edges. To see whether the glass itself had relaxed, each full shell's form was undone, with any missing O put back in the best of up to 25 holes. A form one hop away wasn't, and may include such a gain. It's the end of one of the lowest few hops, and others may end lower. In, Ga and Zn count as bonded to O within 2.65, 2.35 and 2.5 Å, and to H within 2.45, 2.2 and 2.25. A bond to O is broken or made if it passes that by 0.15 Å on both sides. Coordinates are in Å from the O, the vacant site, the H or the middle of two H.", "film's_making": "The film is modelled by 8 cubic, periodic and stoichiometric cells of 162 atoms, with no surface and no hydrogen of their own. A learned potential cooled each from a melt, at 10 K/ps from 1,900 to 700 K, at no pressure. r²SCAN relaxed the cells to zero pressure, though a cube keeps a shear stress of about 1 GPa, and aged them: it put a vacancy (neutral, and +2) or a proton at each O, or a hydride beside each metal atom, relaxed, undid that and relaxed again, and kept any form that was over 0.04 eV lower with no O–O or metal–metal bond. A wider search can still find lower ones. A sputtered or ALD film isn't made so, and its structure may differ.", "known_errors": "At 34 sites r²SCAN's search was repeated with twice the effort and another seed. Of their 60 forms, 49 kept their energy within 0.05 eV. Seven came out lower, by up to 0.4 eV (about 30% of r²SCAN's gap), and four higher, by up to 0.75. Forms in five compositions were relaxed again in cells eight times as large, in r²SCAN at the lower cutoff and with no new search. Some bare vacancies then gave their electrons to the band, and fell by 0.4 to 1.5 eV (30% of r²SCAN's gap or more), so the small cell can hold forms that a film wouldn't. They were all three neutral ones whose filled level lay within 0.3 eV of the conduction edge, three of 13 from there to 0.7, and seven of nine at +1 within 0.6, but none of 13 deeper forms. With electrons kept at the defect, 39 levels moved by 0.05 eV (root mean square; 4% of that gap), and 81 formation energies by 0.06, but 20 others, in which more than five atoms move over 0.5 Å, by 0.18 (15%). At the same structures, 16 r²SCAN levels differed in VASP by 0.04 eV, and 40 formation energies by 0.07 (root mean squares; 3 and 5% of the gap). From each method's conduction edge, 29 levels lay on average 0.57 eV higher in r²SCAN than in the RPA with G₀W₀'s edge, and 0.40 higher in HSE06 (19 and 14% of G₀W₀'s gap). DD-PBE0's and HISS's differed from the RPA's by 2 and 5% of it (root mean squares), though their gaps are 17% wider.", "lab_check": "We found no measured energy of H₂ in such a film, so that is unchecked. In crystalline ZnO, r²SCAN's harmonic H–H stretch was 1.4% under the one that measured lines imply.", "cell": {"atoms": "Ga36 Zn36 O90", "side_Å": 12.71, "film's_density_g/cm³": 5.17}, "site": "cell 3, site 139, an O that was chosen beside its cell's widest void", "cell's_gap_eV": {"r²SCAN": 1.62, "HSE06": 2.84, "DD-PBE0": 4.11, "HISS": 3.76, "HSE06, relaxed": 2.87}, "charges": [{"charge": "0", "starting_structures": "33, of which 4 went to another place or bonding", "hydrogen_is": "H₂", "hydrogen": [{"nearest_O_Å": 2.256, "other_H_Å": 0.747, "Bader_charge_e": 0.02}, {"nearest_O_Å": 2.363, "other_H_Å": 0.747, "Bader_charge_e": -0.03}], "from_the_chosen_site_Å": 2.62, "film's_change": {"furthest_move": "O by 0.07 Å"}, "atoms_within_3.5_Å_xyz": "H 0.35 0.04 -0.13; H -0.35 -0.04 0.13; O 2.49 -0.14 -0.81; Zn -0.49 -2.44 0.89; O -2.15 -1.51 0.54; O -0.43 2.51 1.18; O -0.68 2.12 -1.92; O 0.39 -2.84 -0.90; Zn 2.02 -1.87 -1.23; O 1.87 0.85 2.32; O 0.20 -1.98 2.61; Zn 0.52 -0.22 3.24; O -1.86 -0.77 -2.65; Zn 3.15 0.15 1.09; Ga -2.65 -1.70 -1.19; Ga 1.15 2.47 2.09; Ga -2.05 1.09 -2.57", "H's_wavenumbers_cm⁻¹": [4312, 477, 427, 385, 358, 227], "formation_energy_eV": {"r²SCAN": 0.05, "HSE06": 0.15, "DD-PBE0": 0.13, "HISS": 0.09, "HSE06, relaxed": 0.15}, "to_add_for_a_free_energy_eV": {"for its H, against 0.05 bar of H₂": {"100 °C": 0.57, "250 °C": 0.78, "400 °C": 0.97}}}], "note_on_the_runs": "A run of rough relaxations has up to four, with the time of all and the steps of the longest.", "run_times": ["rough r²SCAN relaxations of a search, in our DFT code, 11 runs (162 to 164 atoms): 75 to 1,394 s each on 4 vCPUs (AMD EPYC, Intel Xeon).", "relaxations with a learned potential, and not DFT (164 atoms): 8 s on one shared H100.", "r²SCAN relaxation and single point, in our DFT code (164 atoms): 12 s on one H100.", "single points in HSE06, DD-PBE0, HISS, with the search for lower states, in our DFT code, 2 runs (162 to 164 atoms): 40 to 46 s each on one H100.", "HSE06 relaxation and single point, in our DFT code, 2 runs (162 to 164 atoms): 20 to 22 s each on one H100.", "r²SCAN force constants by finite differences, in our DFT code (164 atoms): 643 s on 8 vCPUs (AMD EPYC 9755).", "the molecule H₂ in each method, in our DFT code (2 atoms): 50 s on one H200.", "r²SCAN relaxation and single point, in our DFT code (162 atoms): 425 s on 8 vCPUs (Intel Xeon).", "single points in r²SCAN, HSE06, DD-PBE0, HISS, with the search for lower states, in our DFT code (162 atoms): 125 s on one H100.", "single points in HSE06, with the search for lower states, in our DFT code (162 atoms): 37 s on one H100."]}